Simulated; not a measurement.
{"property": "how strain changes a hop's barrier", "host": "zinc-blende ZnSe", "formula": "ZnSe", "defect": "an interstitial Cu", "symbol": "Cu_i", "method": "Plane-wave PAW DFT, in a supercell of 256 sites with one k-point away from Γ, Gaussian smearing of 0.01 eV and no symmetry, at 0 K and without vibrations, dispersion or spin–orbit coupling. The starts are the lowest form and the highest saddle of the lowest path for long-range travel that a search with elastic bands had found in r²SCAN, without strain and with an older build. r²SCAN relaxed the atoms to 0.005 eV/Å without strain, and to 0.01 at each strain of the series. The saddle, to twice those forces, came from a minimum-mode search that tested its curvature and order once but not its ends, and was mostly followed by relaxations across that mode and our own Newton steps along it. HSE06 and PBEsol each moved the atoms again, without strain. Each method has its own lattice and elastic constants, and its cutoff's middle is 450 eV in r²SCAN, 390 eV in HSE06 and 390 eV in PBEsol. Each relaxed cell was searched for lower electronic states. A strained one starts from the unstrained structure and magnetic order, so another form may come lower under strain. Dipoles come from the stress less the perfect supercell's, averaged over the defect's own symmetry. Charged formation energies have Kumagai and Oba's correction, with r²SCAN's static permittivity and its slope in the strain. Their dipoles take the band edge's own slope, in place of the program's estimated offset. A barrier is a plain difference of energies.", "known_error": "This kind missed its check against measurements. The main methods missed five measured migration volumes, all small, by 93% of their mean size on average. Only one was in a host with a gap, germanium, where r²SCAN has the right sign but over twice the size. No saddle's anisotropy was checked. A migration volume can depend on the supercell's size, mostly in oxides and Ge. In r²SCAN a larger supercell changed 13 of 77 migration volumes by over 10% and 0.5 Å³, with a median of 19% among those. Ten of them were among the 32 in oxides, and two among the five in Ge.", "definitions": "Strain and stress are positive in tension. The conventional cell's a lies along x and its b in the plane of x and y, and tensors are listed as xx, yy, zz, yz, xz and xy. The elastic dipole is minus the formation energy's slope in the strain, with the atoms' chemical potentials fixed. The relaxation volume is that energy's slope in the pressure, where 1 Å³ is 6.24 meV/GPa. It's the crystal's change of volume at a fixed number of sites. An atom's listed neighbours are only its nearest, and may leave out bonds that are over about a tenth longer. A charged defect's values depend on where its electrons go, and have the Fermi level tied to the valence band's top unless they name the conduction band. Where a strain splits either edge, dipoles and slopes take its mean. The barrier is the saddle's energy over the lowest form's, which needn't lie beside it, and leaves out the defect's formation. The migration dipole is the saddle's less the mean over the lowest form's orientations, and a positive migration volume means that pressure raises the barrier. Under biaxial strain the crystal is a film on the named plane with a free face, and under uniaxial stress a bar along the named direction with free sides, both by linear elasticity. Slopes are for the printed orientation under each equivalent plane or direction. The series takes at each sign the one that lowers the energy most, as if the defect could turn, and does so for the form and the saddle separately, so it gives the easiest copy of this hop, which needn't be enough for long-range travel. The barrier's slopes hold only while a strain splits the lowest form's orientations by less than kT.", "notes": ["This charge needn't be the stable one at a given Fermi level."], "host_crystal": {"space_group": "F-43m", "a_b_c_Å": {"r²SCAN": [5.667, 5.667, 5.667], "HSE06": [5.701, 5.701, 5.701], "PBEsol": [5.634, 5.634, 5.634]}, "volume_per_atom_Å3": {"r²SCAN": 22.74, "HSE06": 23.16, "PBEsol": 22.35}, "bulk_modulus_GPa": {"r²SCAN": 65, "HSE06": 62, "PBEsol": 65}, "elastic_constants_in_r²SCAN_GPa": {"C11": 90, "C12": 53, "C44": 41}, "band_gap_eV": {"r²SCAN": 1.88, "HSE06": 2.34, "PBEsol": 1.24}, "gap_under_pressure_meV_per_GPa": {"r²SCAN": 65.6, "HSE06": 72.1, "PBEsol": 60.9}}, "lowest_form": {"charge": 1, "net_spin_μB": 0, "structure_in_r²SCAN": {"point_group_within_0.04_Å": "-43m", "in_words": "One Cu lies between the sites, with 4 Se at 2.49 Å and 6 Zn at 2.90 Å.", "nearest_atoms_Å": ["Cu 0.00 0.00 0.00", "Se 1.44 -1.44 1.44", "Se -1.44 1.44 1.44", "Se -1.44 -1.44 -1.44", "Se 1.44 1.44 -1.44", "Zn 0.00 -2.90 0.00", "Zn 2.90 0.00 0.00", "Zn -2.90 0.00 0.00", "Zn 0.00 2.90 0.00", "Zn 0.00 0.00 2.90", "Zn 0.00 0.00 -2.90"]}, "Bader_charges_and_volumes_in_r²SCAN": "Cu +0.39 e and 13.7 Å³; the perfect host's Se -0.84 e and 30.9 Å³; the perfect host's Zn +0.84 e and 14.6 Å³", "elastic_dipole_eV": {"r²SCAN": [4.9, 4.9, 4.9, 0.0, 0.0, 0.0], "HSE06": [4.8, 4.8, 4.8, 0.0, 0.0, 0.0], "PBEsol": [4.6, 4.6, 4.6, 0.0, 0.0, 0.0]}, "relaxation_volume_Å3": {"r²SCAN": 12.0, "HSE06": 12.4, "PBEsol": 11.3}, "relaxation_volume_with_the_Fermi_level_at_the_conduction_band_Å3": {"r²SCAN": 22.5, "HSE06": 24.0, "PBEsol": 21.0}}, "saddle": {"charge": 1, "net_spin_μB": 0, "structure_in_r²SCAN": {"point_group_within_0.04_Å": "mm2", "in_words": "One Cu lies between the sites, with 4 Zn at 2.53 to 2.65 Å, 1 Se at 2.66 Å, 4 Se at 2.82 Å and 1 Se at 3.00 Å.", "nearest_atoms_Å": ["Cu 0.00 0.00 0.00", "Zn -1.52 1.34 -1.52", "Zn 1.52 1.34 1.52", "Zn 1.47 -1.65 -1.47", "Zn -1.46 -1.65 1.47", "Se 0.00 2.66 0.00", "Se 2.82 -0.16 0.01", "Se -2.82 -0.16 -0.01", "Se 0.01 -0.16 2.82", "Se -0.01 -0.16 -2.82", "Se 0.00 -3.00 0.00"]}, "Bader_charges_and_volumes_in_r²SCAN": "Cu +0.42 e and 13.0 Å³", "elastic_dipole_eV": {"r²SCAN": [3.8, 4.0, 3.8, 0.0, 0.3, 0.0], "HSE06": [3.6, 3.6, 3.6, 0.0, 0.0, 0.0], "PBEsol": [3.7, 3.7, 3.7, 0.0, 0.2, 0.0]}, "relaxation_volume_Å3": {"r²SCAN": 9.5, "HSE06": 9.2, "PBEsol": 9.0}, "relaxation_volume_with_the_Fermi_level_at_the_conduction_band_Å3": {"r²SCAN": 20.0, "HSE06": 20.8, "PBEsol": 18.8}}, "hop": {"largest_moves_between_its_ends": "Cu by (2.8, 0.0, -2.8) Å", "barrier_eV": {"r²SCAN": 0.3, "HSE06": 0.32, "PBEsol": 0.25}, "migration_dipole_eV": {"r²SCAN": [-1.0, -0.9, -1.0, 0.0, 0.3, 0.0], "HSE06": [-1.2, -1.2, -1.2, 0.0, 0.0, 0.0], "PBEsol": [-0.9, -0.9, -0.9, 0.0, 0.2, 0.0]}, "migration_volume_Å3": {"r²SCAN": -2.5, "HSE06": -3.2, "PBEsol": -2.3}, "slopes_of_the_barrier": {"meV_per_%_of_biaxial_strain": {"(0 0 1), (1 0 0)": {"r²SCAN": 7, "HSE06": 11, "PBEsol": 7}, "(0 1 0)": {"r²SCAN": 10, "HSE06": 11, "PBEsol": 8}}, "meV_per_%_of_strain_under_uniaxial_stress": {"[1 1 0], [1 -1 0], [0 1 1], [0 1 -1]": {"r²SCAN": 4, "HSE06": 5, "PBEsol": 4}, "[1 0 -1]": {"r²SCAN": 9, "HSE06": 5, "PBEsol": 7}, "[1 0 1]": {"r²SCAN": 2, "HSE06": 5, "PBEsol": 2}}}, "classical_rates_with_an_assumed_prefactor_of_1e13_per_s": {"at_400_°C": {"log10_of_hops_per_s": {"r²SCAN": 10.8, "HSE06": 10.6, "PBEsol": 11.1}, "factor_at_1_GPa_of_pressure": {"r²SCAN": 1.3, "HSE06": 1.4, "PBEsol": 1.3}, "range_of_the_methods_in_decades": 0.5}}}, "agreement_of_the_methods": "Each of the defect's volumes and slopes has 3 methods. Of the 8 that aren't close to zero, they agree on every sign, and their range is a median 17% of the largest size.", "series_in_r²SCAN": {"hydrostatic_pressure": {"volume_change_%": [-1.5, 0.0, 1.5], "pressure_GPa": [1.01, 0.0, -0.94], "lowest_form": {"mean_distance_from_Cu_to_its_4_nearest_Se_Å": [2.484, 2.491, 2.497]}, "saddle": {"mean_distance_from_Cu_to_its_4_nearest_Zn_Å": [2.577, 2.59, 2.603]}, "barrier_eV": [0.282, 0.297, 0.312]}, "biaxial_strain_on_(0 0 1)_unless_another_is_named": {"strain_%": [-2.0, -1.0, 0.0, 1.0, 2.0], "stress_GPa": [-1.73, -0.84, 0.0, 0.78, 1.52], "volume_change_per_unit_strain": 0.83, "lowest_form": {"mean_distance_from_Cu_to_its_4_nearest_Se_Å": [2.484, 2.487, 2.491, 2.494, 2.498]}, "saddle": {"plane": ["(0 1 0)", "(0 1 0)", null, "(0 0 1)", "(0 0 1)"], "mean_distance_from_Cu_to_its_4_nearest_Zn_Å": [2.581, 2.586, 2.59, 2.6, 2.612]}, "barrier_eV": [0.264, 0.284, 0.297, 0.299, 0.29]}, "uniaxial_stress_along_[1 1 0]_unless_another_is_named": {"strain_%": [-1.0, 0.0, 1.0], "stress_GPa": [-0.83, 0.0, 0.8], "volume_change_per_unit_strain": 0.42, "lowest_form": {"mean_distance_from_Cu_to_its_4_nearest_Se_Å": [2.489, 2.491, 2.493]}, "saddle": {"direction": ["[1 0 -1]", null, "[1 0 1]"], "mean_distance_from_Cu_to_its_4_nearest_Zn_Å": [2.591, 2.59, 2.594]}, "barrier_eV": [0.287, 0.297, 0.298]}}, "run_times": ["r²SCAN relaxation and search for lower states of the perfect supercell, in the DFT code (256 atoms): 343 s on 32 vCPUs (Intel Xeon).", "r²SCAN relaxation and search for lower states, in the DFT code (257 atoms): 866 s on 32 vCPUs (AMD EPYC 9755).", "r²SCAN relaxations and searches for lower states under strain of the perfect supercell, in the DFT code, 6 runs (256 atoms): 743 to 1,732 s each on 32 vCPUs (AMD EPYC 9755, Intel Xeon 6975P-C).", "r²SCAN relaxations and searches for lower states under strain, in the DFT code (257 atoms): 6,080 s on 32 vCPUs (AMD EPYC 9755).", "r²SCAN saddle search and search for lower states, in the DFT code (257 atoms): 2,576 s on 32 vCPUs (AMD EPYC 9755).", "r²SCAN saddle searches and searches for lower states under strain, in the DFT code (257 atoms): 5,260 s on 32 vCPUs (Intel Xeon 6975P-C).", "HSE06 relaxation and search for lower states of the perfect supercell, in the DFT code (256 atoms): 89 s on one H100.", "HSE06 relaxation and search for lower states, in the DFT code (257 atoms): 108 s on one H100.", "HSE06 saddle search and search for lower states, in the DFT code (257 atoms): 115 s on one H100.", "PBEsol relaxation and search for lower states of the perfect supercell, in the DFT code (256 atoms): 365 s on 32 vCPUs (AMD EPYC 9755).", "PBEsol relaxation and search for lower states, in the DFT code (257 atoms): 340 s on 32 vCPUs (Intel Xeon 6975P-C).", "PBEsol saddle search and search for lower states, in the DFT code (257 atoms): 444 s on 32 vCPUs (AMD EPYC 9755)."]}